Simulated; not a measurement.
{"formula": "Pd3Pt5", "space_group": "P4/mmm", "property": "orbital make-up of the electronic states", "method": {"name": "r²SCAN, with Löwdin's projections of the states", "program": "our DFT code", "known_error": "In our tests on 61 crystals, our DFT code and VASP agreed within 0.05 eV on a centre and 1 point on a share nine times in ten, but another choice of orbitals often changes a share by 10 to 60% of itself, and typically moves a centre by 0.1 eV, or by 0.3 for an early metal's d and 0.7 for a metal's p."}, "notes": ["Our DFT code projects the states on free atoms' orbitals, made orthogonal by Löwdin's method, and our own script averages over energy, so counts and shares are approximate.", "A shell's centre is the mean energy of the middle 80% of its filled states, over all its element's atoms, and its marks are the means around their 10% and 90% points. Its count includes its share of the bonds, so a formally empty shell has one too.", "Energies are from the Fermi level, and states are counted down to −12 eV. A shell may have gaps between its marks, so its centre is a mean and needn't be a level. Weight in a distant band can pull a mark far out, and the centre too.", "Densities of states are of both spins, and are converged to about 5%, except beside narrow peaks and in dips. Those at the Fermi level are averaged over about 0.1 eV, so beside a steep edge they take in its tail.", "The rest of the states lies in shells that aren't named, such as most elements' outer s, or in no orbital, as between the atoms. Most metals' empty p shells aren't projected on, so their neighbours' counts and shares take in part of that weight.", "These states are calculated without spin–orbit coupling, which would split Pt 5d."], "caution": "The crystal's structure or ground state is in some doubt; see the notes after the results.", "structure": {"cell": {"a": 2.771, "c": 15.78}, "sites": [["Pd", "1a", 0, 0, 0], ["Pd", "2h", 0.5, 0.5, 0.3753], ["Pt", "1b", 0, 0, 0.5], ["Pt", "2g", 0, 0, 0.2506], ["Pt", "2h", 0.5, 0.5, 0.1249]], "relaxed_in": "r²SCAN", "starting_structure": "a calculated one from the Alexandria database"}, "values": {"filled_shells": {"Pd 4d": {"electrons_per_atom": 9.2, "centre_eV": -2.82, "lower_mark_eV": -5.3, "upper_mark_eV": -0.6}, "Pt 5d": {"electrons_per_atom": 8.9, "centre_eV": -3.24, "lower_mark_eV": -5.8, "upper_mark_eV": -0.6}}, "states_at_the_fermi_level_per_eV_per_atom": 1.6, "mean_states_per_eV_per_atom_in_ranges_from_the_fermi_level": {"−1.5 to 0 eV": 1.46, "−0.3 to 0 eV": 1.7, "0 to 0.3 eV": 1.24, "0 to 1.5 eV": 0.54}, "shares_at_the_fermi_level_percent": {"Pt 5d": 61, "Pd 4d": 34, "the rest": 4}, "states_at_the_fermi_level_per_eV_per_atom_of_its_element": {"Pd 4d": 1.47, "Pt 5d": 1.56}}, "ground_state": {"method": "r²SCAN", "program": "our DFT code", "energy_above_hull_meV_per_atom": 13, "magnetic_order": "ferromagnetic", "kind_of_order_is_decided_in_this_method": false}, "notes_on_the_results": {"notes": ["Within 1.5 eV of the Fermi level the density of states, per eV and atom and averaged over about 0.1 eV, is highest (1.77) at −0.25 eV. Within 1.5 eV of the Fermi level it is lowest (0.25) at +1.15 eV.", "The remaining notes are on the crystal's structure and ground state.", "The crystal lies 13 meV per atom above another structure of this formula, one from Alexandria in space group R-3m.", "The magnetic order is undecided, since the lowest states are too close to rank with confidence. DFT often gives a metal weak moments that the real one lacks, so this one's may not be real.", "The ground state leaves out spin–orbit coupling, which is strong on Pt, and can change or remove the moments, and with them the order and any gap."]}, "run_times": {"this_property": ["Our DFT code, r²SCAN single point with density of states, 2 runs (8 atoms, 2,880-point k-mesh for the density of states, spin-polarised): 36 s (507 k-points) and 72 s (1,444 k-points) on 16 vCPUs (AMD EPYC)."]}}